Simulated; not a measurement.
{"formula": "C14H12CuN6NiO2", "space_group": "C2/c", "property": "electric field gradients and quadrupole couplings", "method": {"name": "r²SCAN+rVV10", "program": "our DFT code", "known_error": "In our tests on 74 crystals, none a known magnet or with a U, 83 quadrupole couplings lay typically 10% from the measured ones, but small ones can be far off, and in four salts with nearly degenerate d orbitals Fe's Mössbauer splittings were mostly 1.6 to 3 times too large."}, "notes": ["The gradients are for atoms at rest. Vzz is the tensor's principal value of largest size. A coupling is the size of eQVzz/h, for the isotope's tabulated quadrupole moment Q (Stone, IAEA, INDC(NDS)-0833, 2021). A site's number counts its element's sites in the structure's order.", "The gradient at Ni is less sure than the known error says. In our repeats of gradients over 0.3 × 10²¹ V/m² that passed our other checks, our DFT code's and VASP's sizes differed by over a quarter at 17 of 48 sites of Ni and 12 of 44 of Ir, against 4% of all others.", "The gradients are those of the magnetic state, whose order, uneven filling of the orbitals or slight distortion can give a site a gradient or an asymmetry that the structure's symmetry forbids. Where it makes a site's atoms differ, the largest is given. An NQR line leaves out the hyperfine field of that order, which would split it.", "Our tests had no ²H, and no ¹⁴N in a molecule. Where water or a CH₃, NH₃ or NH₄ group turns, a measured coupling is an average, and can be far smaller.", "The remaining notes are on the crystal's structure and ground state.", "r²SCAN binds monovalent Cu in oxides too weakly against divalent Cu and the metal, by about 0.1 eV for each Cu atom in our test against measurement. So it makes Cu₂O unstable against CuO and Cu, though the real one is stable.", "Without a U, the gap in r²SCAN+rVV10 of a compound with moments on an open d shell can be several times too narrow.", "r²SCAN+rVV10 can choose the wrong magnetic order, or give one to a crystal that really has none."], "caution": "Some of these results are doubtful; see the notes after them.", "values": {"sites": {"Cu": {"Vzz_1e21_V_per_m2": -14.8, "asymmetry": 0.28, "Vzz_axis": "at 89° to its shortest bond (to N)", "isotope": "63Cu", "quadrupole_coupling_size_MHz": 78.9, "highest_NQR_line_MHz": 40.0}, "Ni": {"Vzz_1e21_V_per_m2": -4.88, "asymmetry": 0.0, "isotope": "61Ni", "quadrupole_coupling_size_MHz": 19.1, "highest_NQR_line_MHz": 9.57}, "C1": {"Vzz_1e21_V_per_m2": 3.01, "asymmetry": 0.13}, "C2": {"Vzz_1e21_V_per_m2": 3.41, "asymmetry": 0.36}, "C3": {"Vzz_1e21_V_per_m2": 3.21, "asymmetry": 0.9}, "C4": {"Vzz_1e21_V_per_m2": -5.56, "asymmetry": 0.07}, "C5": {"Vzz_1e21_V_per_m2": -5.63, "asymmetry": 0.1}, "C6": {"Vzz_1e21_V_per_m2": 3.07, "asymmetry": 0.15}, "C7": {"Vzz_1e21_V_per_m2": 3.17, "asymmetry": 0.9}, "O": {"Vzz_1e21_V_per_m2": -13.2, "asymmetry": 0.86, "isotope": "17O", "quadrupole_coupling_size_MHz": 8.16, "highest_NQR_line_MHz": 2.21}, "N1": {"Vzz_1e21_V_per_m2": -4.61, "asymmetry": 0.29, "isotope": "14N", "quadrupole_coupling_size_MHz": 2.28, "highest_NQR_line_MHz": 1.88}, "N2": {"Vzz_1e21_V_per_m2": -6.83, "asymmetry": 0.2, "isotope": "14N", "quadrupole_coupling_size_MHz": 3.37, "highest_NQR_line_MHz": 2.7}, "N3": {"Vzz_1e21_V_per_m2": -5.65, "asymmetry": 0.18, "isotope": "14N", "quadrupole_coupling_size_MHz": 2.79, "highest_NQR_line_MHz": 2.22}, "H1": {"Vzz_1e21_V_per_m2": 2.74, "asymmetry": 0.08, "isotope": "2H", "quadrupole_coupling_size_MHz": 0.189, "highest_NQR_line_MHz": 0.146}, "H2": {"Vzz_1e21_V_per_m2": 2.79, "asymmetry": 0.08, "isotope": "2H", "quadrupole_coupling_size_MHz": 0.193, "highest_NQR_line_MHz": 0.149}, "H3": {"Vzz_1e21_V_per_m2": 2.72, "asymmetry": 0.08, "isotope": "2H", "quadrupole_coupling_size_MHz": 0.188, "highest_NQR_line_MHz": 0.145}, "H4": {"Vzz_1e21_V_per_m2": 3.74, "asymmetry": 0.12, "isotope": "2H", "quadrupole_coupling_size_MHz": 0.259, "highest_NQR_line_MHz": 0.202}, "H5": {"Vzz_1e21_V_per_m2": 2.82, "asymmetry": 0.07, "isotope": "2H", "quadrupole_coupling_size_MHz": 0.195, "highest_NQR_line_MHz": 0.15}, "H6": {"Vzz_1e21_V_per_m2": 3.53, "asymmetry": 0.13, "isotope": "2H", "quadrupole_coupling_size_MHz": 0.244, "highest_NQR_line_MHz": 0.19}}}, "structure": {"cell": {"a": 14.635, "b": 14.779, "c": 7.195, "beta": 109.42}, "sites": [["Cu", "4c", 0.25, 0.25, 0], ["Ni", "4e", 0, 0.5166, 0.25], ["C", "8f", 0.0239, 0.1261, 0.5244], ["C", "8f", 0.0352, 0.0331, 0.5598], ["C", "8f", 0.0897, 0.1856, 0.6468], ["C", "8f", 0.0891, 0.3949, 0.8588], ["C", "8f", 0.0918, 0.4294, 0.3581], ["C", "8f", 0.1167, 0.0055, 0.7148], ["C", "8f", 0.1781, 0.0692, 0.8325], ["O", "8f", 0.1928, 0.2036, 0.2656], ["N", "8f", 0.1453, 0.3379, 0.9222], ["N", "8f", 0.1516, 0.3753, 0.4242], ["N", "8f", 0.1645, 0.1585, 0.8027], ["H", "8f", 0.0366, 0.154, 0.0934], ["H", "8f", 0.0817, 0.2577, 0.6213], ["H", "8f", 0.1328, 0.0653, 0.2491], ["H", "8f", 0.177, 0.2611, 0.3141], ["H", "8f", 0.2395, 0.0483, 0.9565], ["H", "8f", 0.2461, 0.1781, 0.3744]], "relaxed_in": "r²SCAN+rVV10", "starting_structure": "a measured one from the Crystallography Open Database"}, "ground_state": {"method": "r²SCAN+rVV10", "program": "our DFT code", "energy_above_hull_meV_per_atom": 246, "magnetic_order": "ferromagnetic", "kind_of_order_is_decided_in_this_method": false}, "notes_on_the_results": {"notes": ["By Löwdin's projections, Cu's d orbitals hold 9.27 electrons, and dxy + dx²−y² − (dxz + dyz)/2 − dz² is −0.61, with z along the axis of Vzz. These counts move charge from anions to cations, so they compare only between sites with like neighbours, and to about 0.03 electron. A positive imbalance makes Vzz more positive, but uneven p orbitals, which aren't counted, often outweigh it.", "Where the asymmetry is near 1, Vzz's sign and axis say little.", "The remaining notes are on the crystal's structure and ground state.", "Its volume ends 5% smaller than in the measured structure from which it began.", "The magnetic order is undecided, since the lowest states are too close to rank with confidence."]}, "run_times": {"this_property": ["Our DFT code, r²SCAN+rVV10 single point with electric field gradients (72 atoms, 72 k-points, spin-polarised): 1.8 min on 16 vCPUs (AMD EPYC).", "Our DFT code, r²SCAN+rVV10 single point (72 atoms, 72 k-points, spin-polarised): 2.2 min on 16 vCPUs (AMD EPYC).", "Together these used 64 vCPU-minutes."]}}